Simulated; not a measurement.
{"formula": "In2Nb6VCl18", "space_group": "R-3", "property": "Bader charges", "method": {"name": "r²SCAN+U (U = 1 eV on V), with Bader's analysis of the density", "program": "our DFT code", "known_error": "In our tests on over 100 crystals, our DFT code's and VASP's mean charges of an element differed by 0.01 e in the median, and by about 0.3 e at most, in perchlorates, where our DFT code's match a calculation with all the electrons."}, "notes": ["Sites are numbered by element in the order of the structure's list, and are given only where an element's atoms differ by 0.05 e or more.", "A Bader charge is not an oxidation state: in a salt it's usually smaller, and in an alloy it also counts how the atoms share the space.", "Our own script averages the atoms' charges, and gives any maximum of the density on a bond between two like atoms of a non-metal or metalloid to those atoms.", "The remaining notes are on the crystal's structure and ground state.", "In our tests on five chlorides and bromides, the gap in r²SCAN with a U was up to 1.5 eV too narrow.", "r²SCAN+U can choose the wrong magnetic order, or give one to a crystal that really has none."], "caution": "The crystal's structure or ground state is in some doubt; see the notes after the results.", "values": {"mean_charges_e": {"In": 0.86, "Nb": 1.39, "V": 1.48, "Cl": -0.64}, "charges_of_unlike_sites_e": {"Cl1": -0.7, "Cl2": -0.6, "Cl3": -0.62}, "mean_basin_volumes_Å3": {"In": 29.8, "Nb": 13.8, "V": 12.2, "Cl": 25.7}}, "structure": {"cell": {"a": 9.193, "c": 25.333}, "sites": [["In", "6c", 0, 0, 0.2787], ["Nb", "18f", 0.0438, 0.2017, 0.5471], ["V", "3a", 0, 0, 0], ["Cl", "18f", 0.0298, 0.2414, 0.942], ["Cl", "18f", 0.0484, 0.2438, 0.1675], ["Cl", "18f", 0.0507, 0.2364, 0.3889]], "relaxed_in": "r²SCAN+U (U = 1 eV on V)", "starting_structure": "a calculated one from the Materials Cloud three-dimensional crystals database, as copied in the data set Massive Atomic Diversity"}, "ground_state": {"method": "r²SCAN+U", "program": "our DFT code", "energy_above_hull_meV_per_atom": 9, "magnetic_order": "ferromagnetic", "kind_of_order_is_decided_in_this_method": false}, "notes_on_the_results": {"notes": ["The remaining notes are on the crystal's structure and ground state.", "The magnetic order is undecided, since the lowest states are too close to rank with confidence. The spins lie 9.2 Å or more apart and hardly couple, so they would be paramagnetic at all but the lowest temperatures."]}, "run_times": {"this_property": ["Our DFT code, r²SCAN+U single point with Bader charges (27 atoms, 4×4×4 k-mesh, spin-polarised): 46 s on 16 vCPUs (AMD EPYC)."]}}